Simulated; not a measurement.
{"formula": "C18H15N5O", "space_group": "P-1", "property": "effective masses", "method": {"name": "r²SCAN+rVV10 without spin–orbit coupling or phonons, as the bare bands' conductivity masses, averaged over each edge's carriers at 300 K", "program": "The DFT code and BoltzTraP2 26.3.1"}, "notes": ["A carrier's mass is the harmonic mean over directions.", "The distance to the next band is the least at one k-point, among the states within 0.1 eV of the edge.", "A density-of-states mass gives the effective density of states at 300 K, and can lie under the conductivity mass where a band isn't parabolic.", "Values are capped at 50 mₑ. A heavier mass is only rough, and the interpolation's noise can make it far too light.", "Coordinates of k are in the reciprocal axes of the conventional cell.", "The remaining notes are on the crystal's structure and ground state.", "In a crystal of molecules, the gap in r²SCAN+rVV10 was typically 35 to 45% narrower than by G₀W₀ in our tests."], "caution": "The crystal's structure or ground state is in some doubt; see the notes after the results.", "structure": {"cell": {"a": 7.566, "b": 9.452, "c": 11.349, "alpha": 105.14, "beta": 103.2, "gamma": 100.52}, "sites": [["C", "2i", 0.025, 0.3108, 0.3471], ["C", "2i", 0.0919, 0.4674, 0.3929], ["C", "2i", 0.1061, 0.5047, 0.7793], ["C", "2i", 0.1148, 0.7561, 0.7693], ["C", "2i", 0.1403, 0.8802, 0.1979], ["C", "2i", 0.1346, 0.8884, 0.0773], ["C", "2i", 0.181, 0.6596, 0.8336], ["C", "2i", 0.1977, 0.919, 0.8186], ["C", "2i", 0.2636, 0.0058, 0.0643], ["C", "2i", 0.2721, 0.023, 0.9417], ["C", "2i", 0.3331, 0.1421, 0.8119], ["C", "2i", 0.3831, 0.0935, 0.2933], ["C", "2i", 0.357, 0.2469, 0.6333], ["C", "2i", 0.3866, 0.1122, 0.1769], ["C", "2i", 0.405, 0.4892, 0.199], ["C", "2i", 0.4072, 0.2602, 0.7629], ["C", "2i", 0.4299, 0.3687, 0.5965], ["C", "2i", 0.4675, 0.6044, 0.1524], ["H", "2i", 0.0419, 0.7901, 0.2103], ["H", "2i", 0.0291, 0.8055, 0.9951], ["H", "2i", 0.0803, 0.2415, 0.4011], ["H", "2i", 0.123, 0.7559, 0.4329], ["H", "2i", 0.1587, 0.4282, 0.8266], ["H", "2i", 0.2013, 0.522, 0.4829], ["H", "2i", 0.2293, 0.9141, 0.4318], ["H", "2i", 0.211, 0.9491, 0.6405], ["H", "2i", 0.2937, 0.7055, 0.9224], ["H", "2i", 0.2603, 0.1454, 0.5624], ["H", "2i", 0.3119, 0.3821, 0.1335], ["H", "2i", 0.3947, 0.3617, 0.4965], ["H", "2i", 0.4239, 0.5894, 0.0513], ["H", "2i", 0.4836, 0.1716, 0.3809], ["H", "2i", 0.4859, 0.2076, 0.1732], ["O", "2i", 0.1843, 0.8613, 0.4884], ["N", "2i", 0.0279, 0.5597, 0.3325], ["N", "2i", 0.2629, 0.9791, 0.3051], ["N", "2i", 0.2338, 0.9987, 0.7385], ["N", "2i", 0.3559, 0.1603, 0.935], ["N", "2i", 0.4559, 0.4997, 0.3225]], "relaxed_in": "r²SCAN+rVV10", "starting_structure": "a measured one from the Crystallography Open Database"}, "values": {"electron_mass_mₑ": 8.1, "electron_masses_by_direction_mₑ": {"at 16° from the normal to the ac plane": 4.8, "at 14° from [10−1]": 10, "at 21° from [101]": 15}, "electron_density_of_states_mass_mₑ": 5.9, "effective_density_of_conduction_states_at_300_K_per_cm3": 3.6e+20, "conduction_bottom_at": "zone-boundary point k = (−0.5, 0.5, 0.5)", "distance_to_the_next_conduction_band_eV": 0.01, "hole_mass_mₑ": 25, "hole_masses_by_direction_mₑ": {"at 16° from the normal to the ac plane": 13, "at 13° from [11−1]": 31, "at 23° from the normal to the bc plane": "over 50"}, "hole_density_of_states_mass_mₑ": 11, "effective_density_of_valence_states_at_300_K_per_cm3": 9e+20, "valence_top_at": "zone-boundary point k = (0.5, 0, 0)", "distance_to_the_next_valence_band_eV": 0.09}, "ground_state": {"method": "r²SCAN+rVV10", "program": "dft", "energy_above_hull_meV_per_atom": 200, "magnetic_order": "none"}, "notes_on_the_results": {"notes": ["Holes, whose edge lies at the zone-boundary point k = (0.5, 0, 0): 12.9 mₑ at 16° from the normal to the ac plane, 31.4 at 13° from [11−1] and 120 at 23° from the normal to the bc plane, with a harmonic mean of 25.5. Their density-of-states mass, with all bands and valleys, is 10.9 mₑ. At the edge's own wavevector, the next band lies 0.20 eV lower. Among the states within 0.1 eV of the edge, that vertical distance falls to about 0.09 eV.", "The remaining notes are on the crystal's structure and ground state.", "Its volume ends 8% smaller and its cell's a ends 7% shorter than in the measured structure from which it began. The calculation leaves out thermal and zero-point expansion."], "on_the_method": {"known_error": "We have no test on crystals of molecules or on bands as narrow as its electrons' and holes', whose masses depend strongly on the functional, and whose real carriers often hop as small polarons."}}, "run_times": {"this_property": ["r²SCAN+rVV10 single point with band energies, 5 runs (78 atoms, 18 k-points): from 10 s (bands at 7 k-points) to 2.8 min (bands at 320 k-points) on 16 vCPUs, summing to 7.9 min.", "BoltzTraP2, band interpolation and Boltzmann transport (78 atoms, 6 bands, 306 irreducible k-points): 4 s on 4 vCPUs (AMD EPYC).", "Together these used 2.1 vCPU-hours."]}}